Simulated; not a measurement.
{"formula": "Ti4Ta2C3Sb3", "space_group": "C2/c", "property": "electric field gradients and quadrupole couplings", "method": {"name": "r²SCAN", "program": "dft", "known_error": "In our tests on 74 crystals, 83 quadrupole couplings of various elements lay typically 10% from the measured ones, and within 25% four times in five, though small ones can be far off."}, "notes": ["The gradients are for atoms at rest. Vzz is the tensor's principal value of largest size. A coupling is the size of eQVzz/h, for the isotope's tabulated quadrupole moment Q (Stone, IAEA, INDC(NDS)-0833, 2021). A site's number counts its element's sites in the structure's order.", "Spin–orbit coupling is left out, which can move the gradients at and beside Ta and Sb. In our tests it moved some heavy elements' by next to nothing, and Bi's in Bi₂Se₃ by over half."], "caution": "Some of these results are doubtful; see the notes after them.", "values": {"sites": {"Ti1": {"Vzz_1e21_V_per_m2": 1.25, "asymmetry": 0.06, "isotope": "49Ti", "quadrupole_coupling_size_MHz": 7.49, "highest_NQR_line_MHz": 1.6}, "Ti2": {"Vzz_1e21_V_per_m2": 1.24, "asymmetry": 0.04, "isotope": "49Ti", "quadrupole_coupling_size_MHz": 7.41, "highest_NQR_line_MHz": 1.59}, "Ta": {"Vzz_1e21_V_per_m2": 8.91, "asymmetry": 0.0, "isotope": "181Ta", "quadrupole_coupling_size_MHz": 683, "highest_NQR_line_MHz": 146}, "C1": {"Vzz_1e21_V_per_m2": -0.69, "asymmetry": 0.19}, "C2": {"Vzz_1e21_V_per_m2": 0.31, "asymmetry": 0.16}, "Sb1": {"Vzz_1e21_V_per_m2": -19.2, "asymmetry": 0.19, "Vzz_axis": "at 41° to its shortest bond (to Ti)", "isotope": "121Sb", "quadrupole_coupling_size_MHz": 252, "highest_NQR_line_MHz": 75.2}, "Sb2": {"Vzz_1e21_V_per_m2": -20.0, "asymmetry": 0.19, "Vzz_axis": "at 41° to its shortest bond (to Ti)", "isotope": "121Sb", "quadrupole_coupling_size_MHz": 263, "highest_NQR_line_MHz": 78.2}}}, "structure": {"cell": {"a": 9.91, "b": 5.724, "c": 13.292, "beta": 104.4}, "sites": [["Ti", "8f", 0.1111, 0.0792, 0.0836], ["Ti", "8f", 0.2201, 0.0856, 0.4165], ["Ta", "8f", 0.0578, 0.4148, 0.9178], ["C", "4c", 0.25, 0.25, 0], ["C", "8f", 0.084, 0.2483, 0.5], ["Sb", "4e", 0, 0.9216, 0.25], ["Sb", "8f", 0.169, 0.4144, 0.2497]], "relaxed_in": "r²SCAN", "starting_structure": "a calculated one from the Open Quantum Materials Database"}, "ground_state": {"method": "r²SCAN", "program": "dft", "energy_above_hull_meV_per_atom": 62, "magnetic_order": "none"}, "notes_on_the_results": {"notes": ["By Löwdin's projections, Sb1's p orbital along the axis of Vzz holds 1.35 electrons, and the two across it 1.14 each on average; Sb2's p orbital along the axis of Vzz holds 1.35 electrons, and the two across it 1.13 each on average. These counts move charge from anions to cations, so they compare only between sites with like neighbours, and to about 0.03 electron. In our tests such counts followed large changes of a gradient, but not always those of about 10%.", "At Ti1, Ti2, Ta, C1 and C2, a coarser mesh of k-points may change the gradient by up to a quarter, or by 0.04 × 10²¹ V/m² where it is small."]}, "run_times": {"this_property": ["r²SCAN single point with electric field gradients, 2 runs (24 atoms): 27 s (240 k-points) and 46 s (540 k-points) on 16 vCPUs (Intel Xeon).", "r²SCAN single point (24 atoms, 300 k-points): 26 s on 16 vCPUs (AMD EPYC).", "Together these used 26 vCPU-minutes."]}}